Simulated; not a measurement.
{"formula": "Be(NO3)2·4H2O", "space_group": "I-42d", "property": "refractive index and optical absorption", "method": {"name": "r²SCAN+rVV10 by independent particles, moved to HSE06's gap, without excitons, local fields, phonons or spin–orbit coupling", "program": "dft", "known_error": "In our tests on three crystals of molecules or rare-gas atoms the refractive index was 6 to 9% too high, partly because their relaxed cells are denser than the measured ones."}, "notes": ["Local fields, which are strong in a molecule or a molecular ion, would lower the index most along its bonds, and can halve the birefringence.", "The nitrate ion also absorbs light near 4.1 eV, by an excitation within the ion, which a band gap leaves out (in water at 303 nm: Holliman et al., 2017, Sci. Rep. 7, 11105).", "The onsets rest on HSE06's gap, which is too narrow in such crystals, and leave out excitons, which lower a real edge and so take back much of that error, or reverse it. In our two tests, that gap lay 0.3 and 0.4 eV above the measured edge of absorption.", "Coordinates of k are in the reciprocal axes of the conventional cell.", "The remaining notes are on the crystal's structure and ground state.", "In a crystal of molecules, the gap in r²SCAN+rVV10 was typically 35 to 45% narrower than by G₀W₀ in our tests."], "caution": "Some of these results are doubtful; see the notes after them.", "values": {"refractive_index_at_long_wavelengths": 1.51, "electronic_permittivity": 2.27, "refractive_index_at_589_nm": 1.52, "refractive_index_at_589_nm_by_polarisation": {"across c": 1.59, "along c": 1.38}, "birefringence_at_long_wavelengths": 0.199, "birefringence_at_589_nm": 0.212, "abbe_number": 49, "onset_of_direct_absorption_at_1_per_μm_eV": 5.94, "onset_above_band_gap_eV": 0.26, "onset_of_direct_absorption_at_10_per_μm_eV": 6.89, "direct_absorption_at_589_nm_per_μm": 0, "efficiency_of_an_ideal_solar_cell_0.5_μm_thick_by_direct_absorption_percent": 0.0}, "structure": {"cell": {"a": 11.509, "c": 6.046}, "sites": [["N", "8d", 0.3064, 0.25, 0.125], ["H", "16e", 0.0166, 0.1401, 0.7343], ["H", "16e", 0.1126, 0.6449, 0.4059], ["Be", "4a", 0, 0, 0], ["O", "8d", 0.196, 0.25, 0.125], ["O", "16e", 0.0336, 0.6124, 0.3953], ["O", "16e", 0.1413, 0.1578, 0.5848]], "relaxed_in": "r²SCAN+rVV10", "starting_structure": "a measured one from the Crystallography Open Database"}, "ground_state": {"method": "r²SCAN+rVV10", "program": "dft", "energy_above_hull_meV_per_atom": 0, "magnetic_order": "none"}, "notes_on_the_results": {"notes": ["Every transition is moved up by 1.52 eV, which makes the least direct gap 5.73 eV, as in HSE06. The band gap in HSE06 is 5.68 eV, and without phonons nothing is absorbed between the two.", "The transition across r²SCAN+rVV10's least direct gap, at a point near k = (0, 0, 0.47), is forbidden or nearly so: its Kane energy 2|p|²/m is under 0.01 eV. The first transition at that point whose mean Kane energy is 1 eV or more lies 1.16 eV higher.", "Some polarisation reaches 1 per μm at 5.85 eV, but from 6.06 to 6.84 eV none does, and only at 6.90 eV do they all. By axis, it is first reached at 5.85 eV across c and 6.90 eV along c. In between, the strongest absorption falls back to 0.00 per μm, at 6.36 eV.", "Up to 13 eV, the mean ε₂, smoothed by 0.1 eV, has a peak of 7.1 at 7.1 eV.", "A weaker band lies below the main absorption, and the onset at 1 per μm may be either's.", "The remaining notes are on the crystal's structure and ground state.", "Its volume ends 5% smaller than in the measured structure from which it began. The calculation leaves out thermal and zero-point expansion."]}, "run_times": {"this_property": ["HSE06 single point with band energies (42 atoms, 3×3×3 k-mesh, bands at 6 k-points): 24 s on 16 vCPUs (AMD EPYC).", "r²SCAN+rVV10 single point with independent-particle optics (42 atoms, 45 k-points, 179 bands, k·p interpolation between the k-points): 2.0 min on 4 vCPUs (Intel Xeon).", "r²SCAN+rVV10 single point with independent-particle optics (42 atoms, 45 k-points, 1 k-point for the optics, 63 empty bands): 25 s on 16 vCPUs (Intel Xeon).", "Together these used 21 vCPU-minutes."]}}